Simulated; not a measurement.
{"formula": "CsC4O2N2H3S", "space_group": "C2/m", "property": "orbital make-up of the electronic states", "method": {"name": "r²SCAN, with Löwdin's projections of the states", "program": "our DFT code", "known_error": "In our tests on 61 crystals, our DFT code and VASP agreed within 0.05 eV on a centre and 1 point on a share nine times in ten, but another choice of orbitals often changes a share by 10 to 60% of itself, and typically moves a centre by 0.1 eV, or by 0.3 for an early metal's d and 0.7 for a metal's p."}, "notes": ["Our DFT code projects the states on free atoms' orbitals, made orthogonal by Löwdin's method, and our own script averages over energy, so counts and shares are approximate.", "A shell's centre is the mean energy of the middle 80% of its filled states, over all its element's atoms, and its marks are the means around their 10% and 90% points. Its count includes its share of the bonds, so a formally empty shell has one too.", "Energies are from the valence-band top, and states are counted down to −12 eV, or −17 for Cs 5p. A shell may have gaps between its marks, so its centre is a mean and needn't be a level. Weight in a distant band can pull a mark far out, and the centre too.", "The shares of the highest filled and the lowest empty state are means over any states that are degenerate with them. Those within 0.3 eV can differ, since a flatter band nearby can outweigh that state.", "The rest of the states lies in shells that aren't named, such as most elements' outer s, or in no orbital, as between the atoms. Most metals' empty p shells aren't projected on, so their neighbours' counts and shares take in part of that weight.", "The empty d shell of Cs isn't projected on, so the other atoms' shares take in part of that weight.", "These states are calculated without spin–orbit coupling, which would split Cs 5p.", "The remaining notes are on the crystal's structure and ground state.", "The gap in r²SCAN is typically 20 to 30% too narrow, by our tests."], "caution": "Some of these results are doubtful; see the notes after them.", "structure": {"cell": {"a": 8.12, "b": 11.847, "c": 7.777, "beta": 101.13}, "sites": [["Cs", "4g", 0, 0.2455, 0], ["C", "4i", 0.1838, 0, 0.7113], ["C", "4i", 0.2672, 0, 0.3798], ["C", "8j", 0.2091, 0.1027, 0.6321], ["O", "8j", 0.1992, 0.1991, 0.6975], ["N", "8j", 0.25, 0.0968, 0.4656], ["H", "4i", 0.1527, 0, 0.8401], ["H", "8j", 0.2311, 0.3277, 0.5946], ["S", "4i", 0.3063, 0, 0.1738]], "relaxed_in": "r²SCAN", "starting_structure": "a measured one from the Crystallography Open Database"}, "values": {"filled_shells": {"Cs 5p": {"electrons_per_atom": 6.0, "centre_eV": -7.38, "lower_mark_eV": -7.8, "upper_mark_eV": -6.5}, "C 2p": {"electrons_per_atom": 2.3, "centre_eV": -6.06, "lower_mark_eV": -10.5, "upper_mark_eV": -1.3}, "O 2p": {"electrons_per_atom": 4.8, "centre_eV": -3.54, "lower_mark_eV": -7.3, "upper_mark_eV": -1.1}, "N 2p": {"electrons_per_atom": 3.7, "centre_eV": -6.68, "lower_mark_eV": -11.4, "upper_mark_eV": -1.7}, "H 1s": {"electrons_per_atom": 0.6, "centre_eV": -7.54, "lower_mark_eV": -10.7, "upper_mark_eV": -4.9}, "S 3p": {"electrons_per_atom": 4.5, "centre_eV": -1.51, "lower_mark_eV": -5.1, "upper_mark_eV": -0.4}}, "shares_within_0.3_eV_of_the_valence_band_top_percent": {"C 2p": 44, "S 3p": 28, "O 2p": 18, "N 2p": 8, "the rest": 2}, "shares_within_0.3_eV_of_the_conduction_band_bottom_percent": {"C 2p": 56, "N 2p": 17, "S 3p": 13, "O 2p": 3, "H 1s": 1, "the rest": 11}, "shares_of_the_highest_filled_state_percent": {"C 2p": 43, "S 3p": 30, "O 2p": 19, "N 2p": 7, "the rest": 1}, "shares_of_the_lowest_empty_state_percent": {"C 2p": 57, "N 2p": 17, "S 3p": 12, "O 2p": 3, "H 1s": 1, "the rest": 10}}, "ground_state": {"method": "r²SCAN", "program": "our DFT code", "energy_above_hull_meV_per_atom": 74, "magnetic_order": "none"}, "notes_on_the_results": {"notes": ["What a shell has below the lowest energy that is counted, as in the 2s bands of N, O and F, is left out, so its count can be short. That limit may run through a band here, so the marks and centres of C 2p, N 2p and H 1s may depend on it.", "The highest energy at which Cs 5p holds most of the states is −7.18 eV, with no empty range between that and the next filled states."]}, "run_times": {"this_property": ["Our DFT code, r²SCAN single point with density of states (26 atoms, 4×4×4 k-mesh, 648-point k-mesh for the density of states): 51 s on 16 vCPUs (AMD EPYC)."]}}